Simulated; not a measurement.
{"material": "amorphous SiO₂/largely crystalline HfO₂ with an oxide layer of 75% Gd and 25% Dy", "family": "dipole layers between amorphous silica and largely crystalline hafnia", "design": {"dopant": "Dy", "codopant": "Gd", "share": 75}, "added_cations_1e14_per_cm2": {"Dy": 1.81, "Gd": 5.44}, "method": "Learned potentials made this structure. NEP89 quenched the two films, and PET-MAD relaxed them, and then, with every mass set to 25 u, melted the middle of the stack at 5000 K, held it at 3200 K for 4.5 ps, cooled it to 1400 K in 9 ps and then to 100 K, and relaxed it. r²SCAN in VASP at 420 eV (PAW, Γ point, dipole correction) then relaxed it for up to 12 steps, towards 0.12 eV/Å. Atoms tagged 0 stayed where the potentials put them, and those tagged 2 moved as one body. A threshold shift is the vacuum step of a blank, which is the same stack with a layer of HfO₂, less this stack's. The learned potential is poor for open 4f shells, so it melted Y in place of Dy, and only the DFT relaxation tells the two apart. There Dy is trivalent, with its 4f electrons held in the core, so their levels are left out of the gap. The learned potential is poor for open 4f shells, so it melted Y in place of Gd, and only the DFT relaxation tells the two apart. There Gd is trivalent, with its 4f electrons held in the core, so their levels are left out of the gap. Our DFT code has no PAW file of Eu, Gd or Yb with 4f in the core, so VASP calculated these cells. The undoped ones are our DFT code's.", "check_against_measurements": "This method missed its check: for six elements, differences between mean shifts were 0.32 V off, where 0.25 was allowed and predicting no change gives 0.44. That supports a large change's direction, and not its size. The other quantities are unchecked. Measured with Dy alone, in other stacks: about −0.25 V from a 1 nm cap, of which an unknown share reached the interface (Van Elshocht et al., Journal of Vacuum Science and Technology B 27, 209, 2009). Measured with Gd alone, in other stacks: about −0.35 V from a cap of unknown dose, though +0.11 V without the gate's silicon overlayer (Caraveo-Frescas et al., Applied Physics Letters, 2012).", "limits": "There is no silicon channel, gate metal or fixed charge, and the layer was put at the interface by hand. The potentials have no explicit long-range electrostatics. PET-MAD's energies favour large dipoles more than r²SCAN's do, so it probably exaggerates differences between layers. The slab's free faces can set its gap. The melt's height is fixed by an assumed volume for each oxide, which the added thickness mostly repeats.", "note": "This is one small glass. Its step scatters from glass to glass by 0.6 to 1.2 V, depending on the layer, so only the mean of many is a prediction. A state's shares are of its weight inside VASP's PAW spheres, and another division would give other shares.", "caution": "Some of these results are doubtful; see the notes after them.", "zero_of_the_shifts": "The blank only adds HfO₂ to HfO₂, which should shift nothing, yet its vacuum step lies 0.26 ± 0.05 V from that of the stack with no layer, for an unknown cause. So the zero of these shifts is unsure by about that much, and those from the blank were mostly more negative than the measured ones.", "threshold_shift_of_all_cells_V": {"mean": -0.475, "standard_error": 0.069, "cells": 128, "mean_from_the_stack_with_no_layer": -0.21}, "r2SCAN": {"vacuum_step_hafnia_less_silica_eV": -0.284, "slab_gap_eV": 3.901, "highest_filled_state_shares": {"O": 0.95, "Si": 0.0, "Hf": 0.05, "Dy": 0.0, "Gd": 0.0}, "lowest_empty_state_shares": {"O": 0.29, "Si": 0.07, "Hf": 0.17, "Dy": 0.05, "Gd": 0.42}, "threshold_shift_V": -1.361, "largest_force_left_eV_per_angstrom": 0.128, "dopants": {"Dy": {"effective_coordination_number": 4.79, "oxygen_bond_angstrom": 2.244, "share_of_its_oxygens_on_Si": 0.2, "share_of_its_oxygens_on_Hf": 0.7}, "Gd": {"effective_coordination_number": 5.03, "oxygen_bond_angstrom": 2.276, "share_of_its_oxygens_on_Si": 0.46, "share_of_its_oxygens_on_Hf": 0.54}}, "Si_O_Si_bridges": 42, "oxygens_on_one_Si": 12, "O_O_bonds": 0}, "structure_from_the_learned_potentials": {"cell_angstrom": [10.5, 10.5, 29.0], "elements": "O O O O O O Si Si Si O O O Si O Si Si Si Si O O O O O Si O O O Si O O Si O O O Si O O O Si O O Si O O O O O Si Si O Si O O O O O Si O O Si O Si O Si Si Si O O Si O O O O Hf Hf O Hf Hf O O Hf O O O Hf O O O O O O O Hf O Hf O O O O O Hf Hf O O O Hf Hf Hf O Hf O Hf O O O Hf O Hf O O O O O Hf O O O O O Hf O O Hf O Hf O O O Hf O O Hf Hf O O O Dy Gd O O O O Gd O O O O Gd O Gd Dy O Gd Gd", "tags": "11001100000011010001100001110101101101101100000100001011100001010101011112222112122221212122212121222122211211112112121221211112221211111111221211111111111111111111", "positions_angstrom": [[10.192, 5.386, 12.27], [3.092, 6.051, 10.648], [2.245, 6.961, 5.827], [9.739, 0.756, 5.041], [0.874, 1.192, 10.959], [7.28, 9.745, 9.716], [4.377, 3.445, 6.609], [8.325, 4.834, 6.389], [2.793, 5.748, 6.756], [3.972, 4.904, 5.976], [1.731, 2.239, 8.679], [9.006, 8.667, 5.368], [5.701, 9.874, 13.347], [4.436, 4.958, 14.065], [6.05, 4.673, 8.617], [8.404, 0.515, 12.301], [5.438, 9.182, 6.445], [8.047, 7.608, 6.166], [8.058, 1.578, 6.812], [3.268, 2.117, 11.018], [4.442, 8.072, 10.208], [2.16, 9.079, 7.578], [0.265, 2.458, 6.617], [9.608, 6.411, 8.4], [4.755, 3.789, 8.169], [6.93, 3.682, 9.583], [1.283, 10.147, 15.54], [0.578, 10.106, 11.143], [3.973, 8.956, 5.77], [8.063, 1.753, 11.272], [6.451, 1.424, 6.689], [9.557, 10.043, 11.716], [0.867, 3.162, 13.411], [10.213, 9.863, 7.248], [8.796, 5.674, 11.523], [1.264, 3.788, 10.877], [1.187, 9.284, 5.17], [5.611, 6.018, 9.399], [4.66, 1.464, 11.449], [9.506, 5.06, 7.502], [9.147, 6.082, 9.953], [0.991, 4.385, 12.39], [5.422, 9.258, 8.088], [1.712, 4.614, 7.227], [3.032, 2.526, 6.495], [6.487, 8.022, 6.039], [5.645, 2.652, 5.977], [4.029, 6.65, 9.525], [9.346, 2.083, 5.951], [3.34, 6.514, 8.068], [2.411, 8.58, 6.042], [6.914, 4.845, 7.236], [6.109, 9.778, 14.863], [8.411, 7.38, 7.774], [0.58, 9.417, 9.699], [8.817, 0.945, 13.791], [1.791, 2.36, 10.324], [0.404, 7.352, 8.171], [8.251, 6.157, 5.452], [1.647, 2.975, 7.25], [6.047, 0.08, 5.886], [2.997, 5.708, 14.307], [5.942, 1.275, 8.222], [7.178, 3.095, 11.066], [10.173, 9.781, 5.627], [5.979, 10.411, 9.094], [8.738, 3.546, 5.467], [5.044, 0.33, 10.394], [0.667, 8.96, 8.192], [5.705, 2.714, 11.735], [1.626, 9.364, 12.089], [4.741, 0.758, 12.99], [2.956, 7.372, 14.35], [1.997, 4.543, 22.427], [8.994, 4.537, 22.433], [0.245, 0.402, 22.135], [0.251, 7.126, 23.528], [7.212, 3.966, 19.558], [2.726, 8.884, 17.612], [7.248, 5.652, 22.148], [5.363, 5.853, 17.771], [7.248, 0.403, 22.142], [5.5, 5.983, 23.959], [0.23, 3.123, 21.944], [3.747, 1.874, 23.528], [2.141, 5.298, 15.582], [1.995, 0.734, 23.945], [0.427, 4.711, 18.149], [5.494, 3.171, 23.913], [5.837, 3.79, 17.874], [2.006, 8.426, 23.891], [3.764, 8.376, 21.94], [0.242, 1.875, 23.527], [9.058, 4.326, 20.301], [3.755, 7.129, 23.528], [0.717, 2.355, 16.376], [9.001, 8.424, 23.905], [3.482, 5.028, 18.098], [2.001, 5.987, 23.951], [1.989, 3.173, 23.894], [5.501, 9.788, 22.424], [0.378, 8.434, 19.804], [8.997, 0.728, 23.953], [3.75, 0.403, 22.133], [5.505, 8.425, 23.903], [7.318, 8.161, 19.767], [1.855, 8.294, 15.966], [5.5, 4.538, 22.436], [8.315, 4.148, 17.686], [7.444, 2.641, 16.73], [1.979, 4.482, 20.397], [4.358, 2.296, 17.845], [5.492, 0.728, 23.951], [1.98, 9.841, 20.239], [2.039, 7.265, 19.789], [7.244, 1.875, 23.535], [3.944, 0.474, 18.482], [8.996, 9.788, 22.426], [5.632, 9.391, 20.252], [9.004, 5.981, 23.957], [3.755, 3.124, 21.947], [3.477, 2.828, 16.117], [3.752, 5.65, 22.143], [3.737, 9.148, 19.432], [8.854, 9.637, 20.34], [5.405, 4.711, 20.282], [10.424, 9.705, 18.275], [8.988, 3.172, 23.911], [7.243, 3.121, 21.95], [1.999, 9.792, 22.42], [7.11, 6.26, 18.787], [0.247, 5.649, 22.142], [3.385, 5.825, 19.945], [2.373, 2.612, 18.495], [8.774, 0.452, 18.749], [10.332, 1.684, 19.14], [0.292, 7.41, 16.541], [7.527, 9.252, 18.101], [1.829, 3.913, 16.96], [4.645, 7.266, 19.066], [0.245, 8.374, 21.942], [7.253, 7.128, 23.535], [0.328, 3.491, 19.763], [7.254, 8.373, 21.945], [5.385, 6.545, 16.026], [5.7, 1.685, 16.377], [9.241, 6.18, 17.524], [0.327, 1.415, 14.544], [2.128, 5.451, 12.929], [6.912, 3.764, 15.057], [7.906, 4.315, 11.822], [7.378, 2.003, 18.939], [6.699, 5.953, 14.492], [9.308, 7.275, 19.444], [8.06, 7.112, 15.711], [8.57, 0.915, 16.707], [7.815, 6.788, 12.187], [1.541, 0.598, 17.811], [7.061, 10.044, 12.407], [4.994, 2.805, 14.566], [7.865, 9.296, 15.964], [5.113, 8.512, 12.707], [6.566, 8.153, 10.914], [3.042, 7.74, 12.041]]}, "structure_after_r2SCAN": {"cell_angstrom": [10.5, 10.5, 29.0], "elements": "O O O O O O Si Si Si O O O Si O Si Si Si Si O O O O O Si O O O Si O O Si O O O Si O O O Si O O Si O O O O O Si Si O Si O O O O O Si O O Si O Si O Si Si Si O O Si O O O O Hf Hf O Hf Hf O O Hf O O O Hf O O O O O O O Hf O Hf O O O O O Hf Hf O O O Hf Hf Hf O Hf O Hf O O O Hf O Hf O O O O O Hf O O O O O Hf O O Hf O Hf O O O Hf O O Hf Hf O O O Dy Gd O O O O Gd O O O O Gd O Gd Dy O Gd Gd", "tags": "11001100000011010001100001110101101101101100000100001011100001010101011112222112122221212122212121222122211211112112121221211112221211111111221211111111111111111111", "positions_angstrom": [[10.168, 5.469, 12.26], [3.13, 5.981, 10.631], [2.245, 6.961, 5.827], [9.739, 0.756, 5.041], [0.77, 1.239, 10.909], [7.271, 9.793, 9.707], [4.377, 3.445, 6.609], [8.325, 4.834, 6.389], [2.793, 5.748, 6.756], [3.972, 4.904, 5.976], [1.731, 2.239, 8.679], [9.006, 8.667, 5.368], [5.571, 9.92, 13.3], [4.435, 5.214, 14.011], [6.05, 4.673, 8.617], [8.324, 0.461, 12.311], [5.438, 9.182, 6.445], [8.047, 7.608, 6.166], [8.058, 1.578, 6.812], [3.2, 2.154, 10.999], [4.384, 8.08, 10.16], [2.16, 9.079, 7.578], [0.265, 2.458, 6.617], [9.608, 6.411, 8.4], [4.755, 3.789, 8.169], [6.933, 3.669, 9.565], [1.319, 10.461, 15.479], [0.507, 10.155, 11.126], [3.973, 8.956, 5.77], [8.028, 1.765, 11.35], [6.451, 1.424, 6.689], [9.478, 10.039, 11.669], [0.775, 3.25, 13.4], [10.213, 9.863, 7.248], [8.776, 5.699, 11.506], [1.205, 3.835, 10.865], [1.187, 9.284, 5.17], [5.623, 6.031, 9.379], [4.591, 1.494, 11.404], [9.506, 5.06, 7.502], [9.126, 6.091, 9.936], [0.959, 4.459, 12.381], [5.422, 9.258, 8.088], [1.712, 4.614, 7.227], [3.032, 2.526, 6.495], [6.487, 8.022, 6.039], [5.645, 2.652, 5.977], [4.029, 6.63, 9.519], [9.346, 2.083, 5.951], [3.34, 6.514, 8.068], [2.411, 8.58, 6.042], [6.914, 4.845, 7.236], [5.935, 9.936, 14.826], [8.411, 7.38, 7.774], [0.551, 9.427, 9.69], [8.672, 0.763, 13.853], [1.722, 2.399, 10.323], [0.404, 7.352, 8.171], [8.251, 6.157, 5.452], [1.647, 2.975, 7.25], [6.047, 0.08, 5.886], [2.964, 5.879, 14.251], [5.942, 1.275, 8.222], [7.159, 3.102, 11.062], [10.173, 9.781, 5.627], [5.955, 10.427, 9.091], [8.738, 3.546, 5.467], [4.987, 0.353, 10.352], [0.667, 8.96, 8.192], [5.663, 2.736, 11.689], [1.576, 9.43, 12.05], [4.633, 0.776, 12.909], [2.892, 7.537, 14.303], [1.979, 5.103, 22.268], [8.976, 5.096, 22.274], [0.227, 0.961, 21.976], [0.232, 7.686, 23.369], [7.212, 4.454, 19.438], [2.812, 9.273, 17.536], [7.23, 6.212, 21.989], [5.391, 6.3, 17.689], [7.23, 0.963, 21.983], [5.482, 6.542, 23.8], [0.212, 3.683, 21.785], [3.728, 2.433, 23.369], [2.058, 5.418, 15.45], [1.977, 1.293, 23.786], [0.445, 5.081, 18.008], [5.476, 3.731, 23.753], [5.863, 4.238, 17.753], [1.987, 8.986, 23.732], [3.746, 8.935, 21.78], [0.223, 2.434, 23.368], [9.037, 4.866, 20.159], [3.737, 7.688, 23.368], [0.894, 2.658, 16.456], [8.983, 8.983, 23.746], [3.476, 5.583, 17.93], [1.983, 6.546, 23.792], [1.971, 3.733, 23.735], [5.482, 10.348, 22.264], [0.414, 8.897, 19.677], [8.979, 1.288, 23.794], [3.732, 0.963, 21.974], [5.487, 8.984, 23.744], [7.337, 8.7, 19.622], [1.951, 8.652, 15.914], [5.482, 5.097, 22.277], [8.322, 4.665, 17.57], [7.523, 3.126, 16.641], [1.928, 5.009, 20.243], [4.531, 2.593, 17.775], [5.474, 1.288, 23.792], [1.97, 10.345, 20.08], [2.093, 7.777, 19.724], [7.226, 2.434, 23.376], [4.052, 0.804, 18.393], [8.978, 10.347, 22.267], [5.649, 9.874, 20.123], [8.985, 6.541, 23.798], [3.736, 3.684, 21.788], [3.618, 3.149, 16.086], [3.734, 6.21, 21.984], [3.763, 9.521, 19.386], [8.839, 10.179, 20.198], [5.394, 5.206, 20.122], [10.455, 10.166, 18.164], [8.97, 3.731, 23.752], [7.224, 3.681, 21.791], [1.98, 10.352, 22.26], [7.123, 6.763, 18.681], [0.229, 6.209, 21.983], [3.385, 6.272, 19.795], [2.655, 3.034, 18.492], [8.872, 0.925, 18.59], [10.391, 2.159, 19.089], [0.47, 7.765, 16.639], [7.583, 9.788, 17.954], [1.959, 4.246, 16.988], [4.679, 7.707, 18.993], [0.226, 8.934, 21.783], [7.235, 7.688, 23.375], [0.268, 3.991, 19.675], [7.236, 8.932, 21.786], [5.41, 6.957, 15.941], [5.883, 2.019, 16.292], [9.277, 6.66, 17.452], [0.125, 1.656, 14.757], [2.1, 5.546, 12.873], [6.98, 4.14, 14.941], [7.903, 4.332, 11.778], [7.451, 2.49, 18.786], [6.749, 6.364, 14.422], [9.312, 7.795, 19.351], [8.125, 7.607, 15.618], [8.75, 1.468, 16.524], [7.791, 6.819, 12.152], [1.704, 0.997, 17.841], [6.95, 10.042, 12.363], [5.06, 3.065, 14.478], [7.816, 9.785, 15.788], [5.059, 8.508, 12.689], [6.516, 8.162, 10.874], [2.959, 7.773, 11.991]]}, "notes_on_the_results": {"known_limit": "Where our DFT code holds a lanthanide's 4f shell in the core, it uses pslibrary's PAW files with an added f projector. That projector was set by agreement with VASP, so a repeat in VASP isn't wholly independent. "}, "run_times": ["melt and quench of 2 cells with the learned potential PET-MAD, 64 runs (164 atoms): 1,963 to 4,196 s each on 4 vCPUs (AMD EPYC, Intel Xeon).", "r²SCAN relaxation in VASP, 128 runs (164 atoms): 984 to 3,728 s each on 16 vCPUs (AMD EPYC, Intel Xeon).", "HSE06 single point in VASP, 4 runs (164 atoms): 1,331 to 1,927 s each on 16 vCPUs (AMD EPYC, Intel Xeon)."]}